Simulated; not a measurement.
{"formula": "MnIn2SeS3", "space_group": "P1", "property": "phonon spectrum", "method": {"name": "harmonic phonons by finite displacements in r²SCAN+rVV10", "program": "The DFT code for the forces and phonopy 4.13 for the dynamical matrices, with our own scripts for the force constants, their interpolation and the sums", "known_error": "In our tests of r²SCAN on magnetic insulators, mostly with a U, the highest optical frequency at Γ, without any longitudinal shift, was typically 1% from the measured one and at worst 35% (17 crystals), and the entropy, which lacks the spins' part, up to 22% too low (4). Those tests had phonopy's usual interpolation, and not this one, which hasn't been tested against measurement. It's least sure for the softest sound waves, which it can make too stiff or too soft, and so for the displacements, above all in layers, chains or molecules."}, "notes": ["The force constants are from frozen waves at 8 distinct wavevectors, on a superlattice that is at least 11 Å across.", "The LO–TO splitting is from Born charges and ε∞ found by perturbation theory with PBEsol+U, on the crystal as relaxed in PBEsol+U, with a U of 3.9 eV on Mn, so the longitudinal modes and the highest frequency are less sure than the rest.", "The optical frequencies at Γ are without the shift of the longitudinal modes.", "The sums over the modes are given whether or not the crystal survives to each temperature, and leave out anharmonicity, thermal expansion and the spins' part.", "An instability between the calculated wavevectors could be missed, as could a weak one to a uniform strain.", "The Debye temperature is that of a Debye spectrum with the same mean frequency, and can lie far from the usual one, which rests on the sound waves.", "Wavevectors q are in the reciprocal axes of the conventional cell.", "The remaining notes are on the crystal's structure and ground state.", "Without a U, the gap in r²SCAN+rVV10 of a compound with moments on an open d shell can be several times too narrow.", "r²SCAN+rVV10 can choose the wrong magnetic order, or give one to a crystal that really has none."], "structure": {"cell": {"a": 5.595, "b": 5.634, "c": 6.836, "alpha": 113.71, "beta": 113.7, "gamma": 90.39}, "sites": [["Mn", "1a", 0, 0, 0], ["In", "1a", 0.2358, 0.7473, 0.4897], ["In", "1a", 0.4888, 0.5038, 0.9924], ["Se", "1a", 0.6385, 0.1366, 0.7183], ["S", "1a", 0.0934, 0.6168, 0.7373], ["S", "1a", 0.3769, 0.3648, 0.2511], ["S", "1a", 0.8595, 0.8963, 0.2511]], "relaxed_in": "r²SCAN+rVV10", "starting_structure": "a calculated one from the Open Quantum Materials Database"}, "values": {"has_imaginary_modes": false, "highest_frequency_cm-1": 339, "optical_frequencies_at_gamma_cm-1": [73, 78, 86, 93, 104, 115, 177, 203, 210, 224, 245, 252, 288, 291, 304, 309, 316, 321], "highest_longitudinal_frequency_at_gamma_cm-1": 339, "frequencies_at_zone_boundary_cm-1": {"q = (1/2, 1/2, 0)": [33, 48, 54, 60, 68, 75, 88, 102, 129, 189, 199, 207, 231, 243, 249, 293, 301, 305, 311, 313, 326], "q = (1/2, 1/2, 1/2)": [35, 48, 52, 54, 63, 84, 87, 112, 120, 185, 204, 212, 227, 240, 247, 290, 296, 307, 310, 320, 328], "q = (0, 1/2, 1/2)": [37, 54, 69, 77, 80, 86, 89, 106, 110, 175, 198, 207, 232, 237, 249, 300, 304, 307, 315, 319, 332], "q = (1/2, 0, 1/2)": [39, 55, 67, 74, 79, 85, 99, 101, 109, 175, 198, 206, 229, 245, 248, 294, 302, 309, 317, 321, 330], "q = (1/2, 0, 0)": [40, 56, 65, 72, 80, 85, 95, 100, 113, 179, 193, 210, 228, 241, 254, 298, 303, 306, 312, 324, 328], "q = (0, 1/2, 0)": [40, 56, 65, 71, 78, 86, 95, 102, 114, 177, 200, 207, 226, 237, 256, 297, 299, 312, 315, 323, 326], "q = (0, 0, 1/2)": [51, 54, 60, 66, 74, 78, 92, 95, 100, 174, 206, 211, 229, 250, 253, 297, 300, 305, 307, 322, 334]}, "dispersion_cm-1": {"(ζ, 0, 0)": {"ζ = 0": [0, 0, 0, 74, 78, 87, 93, 105, 117, 177, 207, 214, 224, 248, 254, 290, 300, 305, 316, 320, 330], "ζ = 1/8*": [15, 21, 28, 75, 78, 84, 93, 104, 117, 177, 206, 213, 225, 247, 254, 291, 300, 305, 315, 321, 330], "ζ = 1/4*": [28, 40, 50, 72, 80, 84, 91, 103, 115, 177, 201, 211, 227, 245, 254, 294, 302, 305, 314, 323, 328], "ζ = 3/8*": [37, 52, 62, 72, 81, 85, 92, 101, 114, 178, 196, 211, 228, 242, 254, 297, 303, 305, 312, 324, 328], "ζ = 1/2": [40, 56, 65, 72, 80, 85, 95, 100, 113, 179, 193, 210, 228, 241, 254, 298, 303, 306, 312, 324, 328]}, "(0, ζ, 0)": {"ζ = 0": [0, 0, 0, 74, 78, 86, 93, 104, 118, 178, 204, 217, 226, 245, 256, 289, 297, 309, 315, 321, 330], "ζ = 1/8*": [15, 21, 27, 75, 78, 85, 93, 103, 117, 177, 204, 215, 227, 244, 256, 290, 297, 309, 315, 321, 330], "ζ = 1/4*": [28, 39, 50, 73, 78, 85, 94, 102, 115, 177, 203, 211, 227, 241, 256, 294, 298, 310, 315, 321, 328], "ζ = 3/8*": [38, 51, 62, 72, 76, 86, 95, 102, 114, 177, 201, 208, 227, 238, 256, 296, 299, 311, 315, 322, 327], "ζ = 1/2": [40, 56, 65, 71, 78, 86, 95, 102, 114, 177, 200, 207, 226, 237, 256, 297, 299, 312, 315, 323, 326]}, "(0, 0, ζ)": {"ζ = 0": [0, 0, 0, 74, 78, 87, 93, 104, 122, 177, 203, 215, 224, 245, 257, 288, 293, 308, 316, 321, 336], "ζ = 1/8*": [16, 16, 26, 73, 77, 86, 91, 103, 120, 177, 204, 214, 225, 246, 256, 290, 294, 308, 315, 320, 335], "ζ = 1/4*": [31, 32, 50, 71, 75, 82, 88, 102, 114, 177, 205, 213, 227, 248, 255, 293, 295, 307, 313, 321, 335], "ζ = 3/8*": [44, 45, 66, 69, 70, 77, 86, 101, 105, 175, 205, 212, 229, 250, 254, 297, 298, 306, 309, 322, 334], "ζ = 1/2": [51, 54, 60, 66, 74, 78, 92, 95, 100, 174, 206, 211, 229, 250, 253, 297, 300, 305, 307, 322, 334]}}, "density_of_states": {"bin_width_cm-1": 20, "percent_of_modes": [0, 3, 9, 12, 11, 7, 1, 0, 3, 3, 8, 6, 8, 0, 6, 15, 8]}, "mean_frequency_cm-1": 184, "mean_frequency_by_element_cm-1": {"Mn": 163, "In": 124, "Se": 146, "S": 243}, "debye_temperature_of_the_mean_frequency_K": 352, "widest_gap_cm-1": 44, "branch_groups": [{"branches": 9, "range_cm-1": [0, 130], "kinetic_energy_percent": {"In": 47, "S": 21, "Mn": 17, "Se": 15}}, {"branches": 6, "range_cm-1": [174, 259], "kinetic_energy_percent": {"S": 35, "Se": 28, "In": 19, "Mn": 18}}, {"branches": 6, "range_cm-1": [288, 339], "kinetic_energy_percent": {"S": 83, "In": 10}}], "zero_point_energy_meV_per_atom": 34.1, "vibrational_free_energy_meV_per_atom": {"50 K": 33, "100 K": 29, "200 K": 8, "298 K": -22, "600 K": -158, "1000 K": -397}, "vibrational_entropy_J_per_K_mol_atoms": {"50 K": 5.2, "100 K": 12.9, "200 K": 25.4, "298 K": 34.2, "600 K": 50.9, "1000 K": 63.5}, "isochoric_heat_capacity_J_per_K_mol_atoms": {"50 K": 7.9, "100 K": 14.6, "200 K": 21.0, "298 K": 23.0, "600 K": 24.4, "1000 K": 24.8}, "isochoric_specific_heat_at_298_K_J_per_g_K": 0.35, "mean_on_site_force_constant_N_per_m": {"Mn": 110, "In": 157, "Se": 122, "S": 127}, "rms_displacement_along_one_axis_at_298_K_Å": {"Mn": 0.125, "In": 0.12, "Se": 0.118, "S": 0.12}, "rms_displacement_along_one_axis_at_0_K_Å": {"Mn": 0.052, "In": 0.043, "Se": 0.046, "S": 0.055}, "rms_displacement_by_axis_at_298_K_Å": {"Mn": {"a": 0.123, "b": 0.12, "c": 0.124}, "In": {"a": 0.122, "b": 0.122, "c": 0.116}, "Se": {"a": 0.114, "b": 0.121, "c": 0.122}, "S": {"a": 0.121, "b": 0.119, "c": 0.116}}}, "ground_state": {"method": "r²SCAN+rVV10", "program": "dft", "energy_above_hull_meV_per_atom": 48, "magnetic_order": "antiferromagnetic"}, "notes_on_the_results": {"notes": ["For the interpolation, each force constant, apart from the dipoles' part, which is summed by Ewald's method, is shared among its pair's periodic images, with weights that fall as the seventh power of their distance, and the shares are then adjusted to meet Born and Huang's conditions of rotational invariance and zero stress. That leaves the modes at the superlattice's own wavevectors as they were calculated.", "The zone's boundary is listed only where a wave doubles the cell. The softest mode there has 58% of its kinetic energy on In, 21% on Se and 13% on S. In moves furthest.", "The forces are those of its calculated antiferromagnetic order at 0 K.", "The dispersion's lines are in the reciprocal axes of the conventional cell, and run from Γ up to the wave that doubles the primitive cell. A point with * is interpolated, which is least sure for the lowest branches, and can make a real mode imaginary, or an imaginary one real. At ζ = 0 the longitudinal modes have their shift for that direction."]}, "run_times": {"this_property": ["r²SCAN+rVV10 single point, 190 runs (spin-polarised): from 18 s (14 atoms, 96 k-points) to 76 s (28 atoms, 48 k-points) on 16 vCPUs (AMD EPYC), summing to 1.8 h.", "PBEsol+U single point (14 atoms, 32 k-points, spin-polarised): 22 s on 4 vCPUs (AMD EPYC).", "PBEsol+U single point (14 atoms, 126 k-points, spin-polarised): 19 s on 16 vCPUs (AMD EPYC).", "PBEsol+U relaxation (14 atoms, 32 k-points, spin-polarised, 5 steps): 16 s on 16 vCPUs (AMD EPYC).", "PBEsol+U single point with band energies, 2 runs (14 atoms, 126 k-points, spin-polarised): 20 s (bands at 14 k-points) and 37 s (bands at 110 k-points) on 16 vCPUs (AMD EPYC).", "PBEsol+U DFPT permittivity and Born charges with their ground state (14 atoms, 72 k-points, further k-points of its own for the field's response, spin-polarised): 2.9 min on 16 vCPUs (AMD EPYC).", "phonopy, phonon spectrum and thermal properties from given force constants (7 atoms): 3 s on 4 vCPUs (AMD EPYC).", "phonopy, phonon spectrum and thermal properties from given force constants (7 atoms): 14 s on 1 vCPU (Intel Xeon).", "phonopy, phonon density of states from given force constants (7 atoms): 6 s on 1 vCPU (Intel Xeon).", "phonopy, phonon dispersion from given force constants (7 atoms): 1 s on 1 vCPU (Intel Xeon).", "Together these used 31 vCPU-hours."]}}